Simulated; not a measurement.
{"formula": "Zr4CuO2", "space_group": "Cmcm", "property": "surface energy and work function", "of": {"face": "(1 0 0)", "termination": "Zr4CuO2, with Zr4CuO2 at 1.70 Å beneath it as cut"}, "method": {"name": "r²SCAN on a slab", "program": "dft", "known_error": "In our r²SCAN tests, work functions were 0.2 eV too low on average and up to 0.7 (37 faces of 16 crystals), and five elements' mean surface energies within 21% of measurement; compounds' are untested."}, "notes": ["The surface stress is rough: in our test on one face of a metal, it went from 0.8 to 1.9 N/m with the mesh and the thickness.", "The slab is bare and stoichiometric. A learned potential (PET-OMat) chose its cut and starting positions, from which r²SCAN relaxed it. A reconstruction may have been missed, and no other thickness was tried.", "The remaining notes are on the crystal's structure and ground state.", "r²SCAN binds monovalent Cu in oxides too weakly against divalent Cu and the metal, by about 0.1 eV for each Cu atom in our test against measurement. So it makes Cu₂O unstable against CuO and Cu, though the real one is stable."], "structure": {"cell": {"a": 3.395, "b": 11.008, "c": 11.356}, "sites": [["Zr", "4a", 0, 0, 0], ["Zr", "4c", 0, 0.4328, 0.25], ["Zr", "8f", 0, 0.2627, 0.6076], ["Cu", "4c", 0, 0.1177, 0.25], ["O", "8f", 0, 0.3752, 0.0635]], "relaxed_in": "r²SCAN", "starting_structure": "a calculated one from the Alexandria database", "slab": {"atoms": 98, "thickness_A": 11.9, "surface_cell": {"a": 11.01, "b": 11.36, "gamma": 90.0}}}, "values": {"surface_energy_J_per_m2": 1.86, "work_function_eV": 3.08, "tensile_surface_stress_averaged_over_directions_N_per_m": 1.0, "outer_atoms_move_out_from_slab_middle_A": {"Zr": {"least": -0.24, "greatest": -0.09}, "Cu": 0.13, "O": -0.16}}, "ground_state": {"method": "r²SCAN", "program": "dft", "energy_above_hull_meV_per_atom": 52, "magnetic_order": "none"}, "notes_on_the_results": {"notes": ["The cut breaks 35.2 Zr–Zr (2.99 to 3.39 Å), 12.8 Zr–O (2.30 to 2.33 Å) and 9.6 Zr–Cu (2.65 to 2.69 Å) bonds per nm², for the two new faces together."]}, "run_times": {"this_property": ["The learned potential PET-OMat, first guess at the structure, which DFT may not use (14 atoms): 11 s on 4 vCPUs (AMD EPYC).", "The learned potential PET-OMat, screening and relaxations of candidate slabs, 3 runs (at most 112 atoms): from 44 s (1 face) to 6.4 min (14 faces) on 16 vCPUs (AMD EPYC), summing to 7.9 min.", "r²SCAN relaxation in a fixed cell (70 atoms, 20 k-points, cell with vacuum, 7 steps): 2.4 min on 16 vCPUs (AMD EPYC).", "r²SCAN relaxation in a fixed cell (14 atoms, 121 k-points, cell with vacuum, 6 steps): 4 s on one H100 GPU.", "r²SCAN single point (70 atoms, 40 k-points, cell with vacuum): 5 s on one H100 GPU.", "r²SCAN single point, 2 runs (14 atoms): 70 s (1,080 k-points) and 2.4 min (256 k-points, cell with vacuum) on 4 vCPUs (Intel Xeon).", "r²SCAN single point (14 atoms, 1,536 k-points): 22 s on 16 vCPUs (AMD EPYC).", "r²SCAN relaxation in a fixed cell, 2 runs (cell with vacuum): 62 s (28 atoms, 44 k-points, 7 steps) and 3.0 min (98 atoms, 16 k-points, 6 steps) on 16 vCPUs (AMD EPYC).", "r²SCAN single point, 4 runs: from 34 s (28 atoms, 80 k-points, cell with vacuum) to 90 s (14 atoms, 975 k-points) on 16 vCPUs (AMD EPYC), summing to 4.4 min.", "Together these used 5.3 vCPU-hours and 9 s of an H100.", "These runs were for 4 cuts of its faces together."]}}